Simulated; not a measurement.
{"formula": "Ba(IO3)2·H2O", "space_group": "C2/c", "property": "the elastic constants, and the bulk, shear and Young's moduli", "method": {"name": "small strains, starting from the crystal as relaxed in vdW-DF-cx", "program": "VASP 6.6.1", "run_in": "vdW-DF-cx", "as_run": ["VASP strained the relaxed crystal, in vdW-DF-cx."], "in_general": "The cell is strained slightly along each independent direction, its atoms are relaxed, and the elastic constants are read from the stresses, in the ground state's own method and magnetic order. The moduli are Hill's means for a dense polycrystal at 0 K. They say how a perfect crystal gives at first, and nothing of when it yields or breaks. Our DFT code, VASP or ABINIT gives the forces and stresses, and our own scripts fit the constants to them. Outside our DFT code they also relax the atoms, and they correct VASP's stress for its cutoff."}, "notes": ["VASP strained the relaxed crystal, in vdW-DF-cx."], "caution": "Some of these results are doubtful; see the notes after them.", "values": {"bulk_modulus_in_GPa": null, "shear_modulus_in_GPa": null, "Young's_modulus_in_GPa": null}, "structure": {"cell": {"a": 13.13, "b": 7.879, "c": 9.058, "beta": 131.83}, "sites": [["Ba", "4e", 0, 0.1376, 0.25], ["H", "8f", 0.0339, 0.271, 0.8649], ["I", "8f", 0.1848, 0.4608, 0.6931], ["O", "4e", 0, 0.7998, 0.25], ["O", "8f", 0.0817, 0.3424, 0.088], ["O", "8f", 0.1461, 0.0547, 0.6342], ["O", "8f", 0.1851, 0.4096, 0.4967]], "relaxed_in": "vdW-DF-cx", "starting_structure": "a measured one from the Crystallography Open Database"}, "notes_on_the_results": {"notes": ["Stiffness: a strain of about 1% moves atoms by up to 0.40 Å, too far for the stresses to be taken as linear in it, so there are no reliable elastic constants. The crystal is very soft along that motion, or unstable. Atoms of the site O1 move furthest, one of them roughly along [101], under the strain ε₂ = −1%, ε₄ = +1.5% (x along a and y in the plane of a and b).", "A linear fit to the stresses all the same gives, in GPa, C₁₁ = 59.1, C₁₂ = 16.9, C₁₃ = 17.7, C₂₂ = 43.5, C₂₃ = 26.4, C₃₃ = 92.8, C₄₄ = 3.4, C₅₅ = 13.3, C₆₆ = −9.5, C₁₅ = 2.4, C₂₅ = −5.9, C₃₅ = 2.4, C₄₆ = 15.2 (atoms relaxed under strains of about 1%, x along a and y in the plane of a and b). By those the crystal would be mechanically unstable. These numbers may be far off, and don't count as results."]}, "run_times": {"this_calculation": ["The learned potential PET-OMat, finite-difference Hessian to precondition DFT's relaxation, 8 runs (24 atoms): 10 to 12 s each on 4 vCPUs (Intel Xeon), summing to 88 s.", "VASP, vdW-DF-cx relaxation in a fixed cell for the elastic constants, 8 runs (24 atoms, 60 k-points): from 4.8 min (3 steps) to 48 min (16 steps) on 32 vCPUs, summing to 3.2 h.", "Together these used 104 vCPU-hours."]}}